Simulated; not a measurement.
{"formula": "BaPa4O10", "space_group": "R-3m", "property": "relaxed structure and formation energy", "method": {"name": "r²SCAN", "program": "dft", "known_error": "On compounds of Pa to Cm in our tests, with or without rVV10, it missed over 50 measured formation enthalpies by 0.07 to 0.08 eV per atom and 147 volumes by 2.2% on average. Its competing phases and elements may have used any of our builds. Put on one zero, their energies agreed within 0.13 meV per atom in nine of ten, but about one magnetic run in fifty ended in another state."}, "notes": ["A learned potential took the relaxation's first steps, and DFT finished it. No distortion of lower symmetry was looked for, except any that an order of spins or orbitals brings, so the crystal may be unstable against one.", "The values with spin–orbit coupling rest on a further run, with no atom moved and the spins started along c. All the others leave it out. With Pa to Cm we haven't tested the coupling's effect on the formation energy against measurement, and it can differ much between functionals and between programs.", "The hull is built from a list of measured and predicted phases of these elements, in the same method. Most of those were relaxed by a learned potential and then loosely by DFT, which in a few left the potential's cell as it was.", "In our tests the cohesive energies of Th to Cm missed by up to 1 eV per atom.", "The states at the Fermi level are averaged over about 0.1 eV.", "A label such as Pa1 counts that element's sites, in the structure's order.", "The formation energy is relative to bcc Ba, tetragonal Pa and O₂ molecules.", "Few compounds of Pa have been made, so a missing competing phase is likelier than usual.", "A partly filled 5f shell has several states in r²SCAN, and a calculation can end in one that is up to 0.1 eV per atom above the lowest, with another gap and another ranking of the magnetic orders.", "The moments on protactinium are the spins alone, without the orbital moment, which opposes the spin and is usually as large or larger. The real moments on protactinium, and their order, may be quite different, or they may vanish.", "Protactinium has no stable isotope, so this crystal is radioactive.", "r²SCAN can give a metal moments that are too large, or that the real one lacks, and can choose the wrong order."], "caution": "Some of these results are doubtful; see the notes after them.", "structure": {"cell": {"a": 3.919, "c": 48.521}, "sites": [["Ba", "3a", 0, 0, 0], ["Pa", "6c", 0, 0, 0.1988], ["Pa", "6c", 0, 0, 0.4033], ["O", "6c", 0, 0, 0.0608], ["O", "6c", 0, 0, 0.1506], ["O", "6c", 0, 0, 0.2456], ["O", "6c", 0, 0, 0.3614], ["O", "6c", 0, 0, 0.4523]], "relaxed_in": "r²SCAN", "before_relaxation": {"source": "a guess, made by putting other elements into another crystal's structure, and relaxing or resizing it with learned potentials", "space_group": "R-3m", "cell": {"a": 3.908, "c": 48.572}, "sites": [["Ba", "3a", 0, 0, 0], ["Pa", "6c", 0, 0, 0.1987], ["Pa", "6c", 0, 0, 0.4032], ["O", "6c", 0, 0, 0.0606], ["O", "6c", 0, 0, 0.1504], ["O", "6c", 0, 0, 0.2454], ["O", "6c", 0, 0, 0.3613], ["O", "6c", 0, 0, 0.4522]]}}, "values": {"formation_energy_eV_per_atom": -3.803, "energy_above_hull_meV_per_atom": 12, "cohesive_energy_eV_per_atom": 7.53, "band_gap_eV": 0.0, "states_at_fermi_level_per_eV_per_atom": 0.32, "unenhanced_sommerfeld_coefficient_mJ_per_K2_per_mol_of_atoms": 0.76, "density_g_per_cm3": 9.43, "volume_Å3_per_atom": 14.35, "magnetic_order": "ferromagnetic", "kind_of_order_is_decided_in_this_method": false, "net_moment_μB_per_formula_unit": 2.0, "formation_energy_with_spin_orbit_eV_per_atom": -3.823, "band_gap_with_spin_orbit_eV": 0.0, "states_at_fermi_level_with_spin_orbit_per_eV_per_atom": 0.5, "dimensions_of_bonding": 3, "is_polar": false, "nearest_neighbours_Å": {"Pa–O": 2.03, "Ba–O": 2.64}, "neighbours": {"Ba": "8 O (6 at 2.64 and 2 at 2.95 Å)", "Pa1": "8 O at 2.27 to 2.39 Å [PaO₈ cube]", "Pa2": "8 O (1 at 2.03 and 7 at 2.31 to 2.42 Å) [PaO₈ cube]", "O1": "3 Pa at 2.31 Å and 1 Ba at 2.95 Å", "O2, O3 and O5": "4 Pa at 2.27 to 2.42 Å", "O4": "1 Pa at 2.03 Å and 3 Ba at 2.64 Å"}, "shortest_distances_of_other_pairs_Å": {"Pa–Pa": 3.86, "Ba–Ba": 3.92}, "lowest_mixture_of_other_formulas": [{"formula": "BaPa9O20", "space_group": "P-1", "share_of_atoms": 0.571, "formation_energy_eV_per_atom": -3.831, "structure_is_by_analogy": true}, {"formula": "BaPa2O6", "space_group": "P-3m1", "share_of_atoms": 0.429, "formation_energy_eV_per_atom": -3.792, "structure_is_by_analogy": true}], "energy_above_that_mixture_meV_per_atom": 12}, "notes_on_the_results": {"notes": ["Another state ties with parallel spins, which are shown by convention.", "Through its 8 O, Ba shares edges with 6 Ba and 6 Pa. Through its 8 O, Pa1 shares edges with 12 Pa. Through its 8 O, Pa2 shares edges with 3 Ba and 9 Pa.", "Another structure of this formula, one from Alexandria in space group I4/mmm, is level with the crystal, and has nearly the same volume.", "The relaxed crystal is itself among the listed phases, one built by analogy with a form of Pa₄UO₁₀.", "The magnetic order is undecided, since the lowest states are too close to rank with confidence.", "Its Fermi level lies about 0.6 eV above a gap of about 2.9 eV, with 2 electrons between them for every 15 atoms. r²SCAN puts the filled 5f levels of protactinium too high and the empty ones too low, which can close a gap, and then makes its magnetic order unreliable. Such salts are usually insulators, so the real crystal may well have a gap.", "Spin–orbit coupling's change in the states at the Fermi level is so large that it may come from a sharp peak in the density of states, and is then unreliable.", "Spin–orbit coupling takes its largest spin moment from 0.64 to 0.38 μB."]}, "run_times": {"relaxation_and_ground_state": ["The learned potential PET-MAD, first guess at the structure, which DFT may not use (15 atoms): 18 s on 4 vCPUs (AMD EPYC).", "r²SCAN single point, 3 runs (15 atoms, spin-polarised): from 55 s (49 k-points) to 63 s (200 k-points, light settings) on 4 vCPUs (Intel Xeon), summing to 2.9 min.", "r²SCAN single point, 3 runs (spin-polarised): from 59 s (15 atoms, 400 k-points) to 79 s (30 atoms, 100 k-points, light settings) on 16 vCPUs (Intel Xeon), summing to 3.3 min.", "r²SCAN relaxation (15 atoms, 200 k-points, spin-polarised, 7 steps): 2.0 min on 16 vCPUs (Intel Xeon).", "r²SCAN single point, 4 runs (15 atoms, light settings): from 15 s (169 k-points) to 38 s (169 k-points, spin-polarised) on 4 vCPUs (Intel Xeon), summing to 1.7 min.", "r²SCAN single point, 21 runs (spin-polarised): from 9 s (15 atoms, 121 k-points, light settings) to 15 min (60 atoms, 400 k-points, light settings) on 16 vCPUs, summing to 32 min.", "r²SCAN relaxation, 4 runs (spin-polarised): from 49 s (15 atoms, 200 k-points, 7 steps) to 89 s (60 atoms, 60 k-points, 6 steps) on 16 vCPUs, summing to 4.1 min.", "r²SCAN single point with band energies, 2 runs (15 atoms, 441 k-points, spin-polarised): 50 s (bands at 68 k-points) and 59 s (bands at 341 k-points) on 16 vCPUs (Intel Xeon).", "r²SCAN single point with density of states (15 atoms, 120 k-points, 960-point k-mesh for the density of states, spin-polarised): 41 s on 16 vCPUs (Intel Xeon).", "r²SCAN+SOC single point with density of states (15 atoms, 120 k-points, 960-point k-mesh for the density of states): 75 s on 16 vCPUs (AMD EPYC).", "Together these used 12 vCPU-hours."]}}